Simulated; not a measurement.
{"subject": "Diffusion of one V adatom on Rh(111)", "series": ["Adatoms on Rh(111), in which the adatom changes", "V adatoms on metals' close-packed faces, in which the substrate's metal changes"], "substrate": "The cell has Rh₆₄ and one adatom, in 10.69 × 10.69 Å at 60°, and is 22.1 Å high. It was cut from the fcc crystal (a = 3.780 Å in PBEsol), with close-packed rows along x, and its lowest 32 atoms are held. The clean slab was relaxed in each semilocal method, also from one random shake, which found nothing lower by over 0.02 eV. No other reconstruction was tried, whatever the real face does.", "method": {"PBEsol": "Plane-wave PAW in the DFT code, with a cutoff of 420 eV (the middle of a smooth one), 3 × 3 k-points centred on Γ, Gaussian smearing of 0.15 eV extrapolated to zero, and a dipole correction. Sites and saddles were run without spin, unless a test of each found a lower magnetic state. Each site and saddle is converged to 0.03 eV/Å on DFT's own forces, and each saddle's DFT curvature along its path is negative or nearly zero, unless a doubt says otherwise. Forces had an SCF tolerance of 1e-6 eV an atom, which is looser than the default. Each energy had the default, and the program's search for lower electronic states. In a magnetic slab that search keeps the order of the slab's moments.", "r²SCAN+rVV10": "Converged in the same way at its own lattice constant (+0.2%), with a cutoff of 450 eV. Its points began at PBEsol's, and it had no search of its own for other sites or paths.", "RPBE": "Converged in the same way at its own lattice constant (+1.9%), with a cutoff of 420 eV. Its points began at PBEsol's, and it had no search of its own for other sites or paths.", "search": "The learned potential PET-OMat-S v1.0.0 and then PET-MAD-S v1.6.0, corrected to this case's 11 PBEsol points, proposed the structures. From 6 unlike places it found 2 sites and traced 2 paths between sites, and 4 exchanges with one surface atom, of which DFT followed the lowest if it came within about 0.6 eV of the hops. Every energy here is DFT's, but which sites a saddle joins, and the stability of each point in other directions, rest on that corrected potential. An exchange that DFT didn't follow can still end far below the adatom's lowest site.", "left_out": "The energies have no zero-point or thermal part, and no spin–orbit coupling. The cell is neutral, and the surface has no defects but those named."}, "known_errors": ["Against 87 measured barriers on flat faces, mostly of metals, r²SCAN+rVV10's median error is 26% (0.08 eV), more often too high than too low, which misses our mark of 20%. Between cases that share an adatom or a substrate and differ by over 0.1 eV, it has the right order in 169 of 186 pairs, with a mean error of 47% of the mean difference. The measurements have errors too, and those of different laboratories sometimes differ severalfold. On the 67 that all three have, the median errors are 25% in r²SCAN+rVV10, 26% in PBEsol and 19% in RPBE.", "Against 26 measured adsorption energies of metal atoms, nearly all on metals, r²SCAN+rVV10's median error is 26% (0.53 eV; always guessing the measured median gives 15%), and it binds too strongly in 21. That misses our mark of 10%.", "A harder search from other starts, begun on another potential, was made for 24 random cases of this sort. It changed none of 31 barriers by over 0.03 eV, and 2 more had a value in only one of the searches. Rearranged structures are only met by chance, and it met one over 0.1 eV below the usual search's lowest in 1 of those cases. In one its lowest site was 1.6 eV (20%) higher.", "In 15 random cases on flat metals, two more layers with a finer k-mesh and more vacuum changed barriers by a mean of 0.01 eV (2% of their mean size) and at most 0.03 eV, and adsorption energies by a mean of 0.04 eV (1% or less of their mean size) and at most 0.14 eV. In 1 case the larger cell gave no barrier. In one more the two cells' lowest sites were unlike structures, 2.8 eV apart.", "In 11 random cases on flat metals, a wider cell changed barriers by a mean of 0.01 eV (3% of their mean size) and at most 0.07 eV, and adsorption energies by a mean of 0.04 eV (1% of their mean size) and at most 0.11 eV. In one more the two cells' lowest sites were unlike structures, 1.1 eV apart."], "meanings": "An adsorption energy is from the clean slab and the free atom, and is negative where the atom binds. A barrier for hopping is the highest saddle on the lowest route that was found from the adatom's lowest site to a copy of it, less that site's energy. A structure counts as rearranged, and not as a site, if an atom of the slab has left its place, or if the adatom lies over 2 Å below where it would touch the slab from above (by covalent radii).", "doubts": ["Some of these results are doubtful; see the notes after them."], "energies_eV": {"barrier for hopping, in the easiest direction": {"PBEsol": 0.405, "r²SCAN+rVV10": 0.364, "RPBE": 0.373}, "adsorption energy": {"PBEsol": -5.96, "r²SCAN+rVV10": -4.942, "RPBE": -4.816}}, "agreement_between_methods": ["The barrier for hopping spans 0.041 eV among these 3 methods, or 11% of their mean size.", "The adsorption energy spans 1.144 eV among these 3 methods, or 22% of their mean size.", "They agree on the sign of each energy that more than one of them gives."], "rates_per_second": {"about": "At 25, 100, 250 and 400 °C, for crossing one copy of that saddle from the site that its barrier counts from, by transition-state theory with no tunnelling or recrossing. Every method takes PBEsol's prefactors, which treat the adatom alone, on a held slab, as a quantum harmonic oscillator. The prefactors haven't been checked against measurements, and an error of 0.1 eV in a barrier changes a rate 49-fold at 25 °C and 5.6-fold at 400 °C.", "hopping, in the easiest direction": {"prefactor": "3.8e12, 3.7e12, 3.7e12, 3.7e12 (from vibrations of 4.7, 4.7 and 9.3 THz at the site, and 6.1 and 9.1 THz across the saddle)", "PBEsol": "5.4e5, 1.3e7, 4.7e8, 3.5e9", "r²SCAN+rVV10": "2.6e6, 4.5e7, 1.2e9, 7.0e9", "RPBE": "1.9e6, 3.4e7, 9.5e8, 6.0e9", "fastest_over_slowest": "4.9, 3.6, 2.5, 2"}}, "routes_in_PBEsol": {"barrier for hopping, in the easiest direction": "Routes of this height span the whole plane. On the corrected potential one of them has 2 moves, of 1.5 and 1.5 Å, and advances by (-2.7, 0.0) Å."}, "sites_and_saddles_in_PBEsol": {"lowest site": {"place": "an hcp hollow (above an atom of the second layer)", "nearest_neighbours_A": "3 Rh at 2.21", "height_over_the_clean_slab's_outermost_atom_A": 1.56, "most_displaced_atom_of_the_slab": "Rh, by 0.13 Å", "adatom's_Bader_charge_e": 0.94, "adatom's_Hirshfeld_moment_muB": 0.0, "change_in_the_work_function_eV": -0.75, "atoms_around_the_adatom_A": "V 0.00 0.00 0.00; Rh 1.42 0.82 -1.48; Rh -1.42 0.82 -1.48; Rh 0.00 -1.64 -1.48; Rh 2.69 -1.56 -1.55; Rh 0.00 3.11 -1.55; Rh -2.69 -1.56 -1.55; Rh 0.00 0.00 -3.69"}, "saddle of the hop": {"energy_over_the_lowest_site_eV": 0.405, "place": "a bridge", "nearest_neighbours_A": "2 Rh at 2.13", "height_over_the_clean_slab's_outermost_atom_A": 1.58, "most_displaced_atom_of_the_slab": "Rh, by 0.16 Å", "adatom's_Bader_charge_e": 0.92, "adatom's_Hirshfeld_moment_muB": 0.0, "change_in_the_work_function_eV": -0.76, "adatom's_rough_share_of_the_motion_along_the_path": 0.93, "atoms_around_the_adatom_A": "V 0.00 0.00 0.00; Rh 1.48 -0.11 -1.52; Rh -1.48 -0.11 -1.52; Rh 0.00 2.19 -1.46; Rh 0.00 -2.44 -1.51; Rh 0.00 -0.89 -3.71; Rh 2.71 2.22 -1.57; Rh -2.71 2.22 -1.57; Rh 2.69 -2.45 -1.58; Rh -2.69 -2.45 -1.58"}, "other site 1": {"energy_over_the_lowest_site_eV": 0.224, "place": "an fcc hollow (above no atom of the second layer)", "nearest_neighbours_A": "3 Rh at 2.20", "height_over_the_clean_slab's_outermost_atom_A": 1.59, "most_displaced_atom_of_the_slab": "Rh, by 0.15 Å", "adatom's_Bader_charge_e": 0.94, "adatom's_Hirshfeld_moment_muB": 0.0, "change_in_the_work_function_eV": -0.72, "atoms_around_the_adatom_A": "V 0.00 0.00 0.00; Rh 1.42 -0.82 -1.47; Rh -1.42 -0.82 -1.47; Rh 0.00 1.64 -1.47; Rh 0.00 -3.12 -1.57; Rh 2.70 1.56 -1.57; Rh -2.70 1.56 -1.57; Rh 0.00 -1.53 -3.73; Rh 1.33 0.77 -3.73; Rh -1.33 0.77 -3.73"}}, "clean_surface": {"work_function_eV": {"PBEsol": 5.29, "r²SCAN+rVV10": 5.21, "RPBE": 4.95}, "top_layer's_d_band_centre_from_the_Fermi_level_eV": {"PBEsol": {"Rh": -1.87}}, "largest_Hirshfeld_moment_of_an_atom_muB": {"PBEsol": 0.0, "r²SCAN+rVV10": 0.5, "RPBE": 0.0}}, "free_atom": {"moment_muB": {"PBEsol": 5.0, "r²SCAN+rVV10": 5.0, "RPBE": 5.0}, "has_fractional_occupations_in": ["PBEsol"], "note": "Each is that method's lowest state, while the real atom has 3 unpaired electrons (by ASE's table)."}, "notes_on_the_results": {"doubts": ["The clean slab is magnetic in r²SCAN+rVV10 (up to 0.50 μB on an atom), but not in PBEsol and RPBE. That magnetism may be an error of the functional, which its values then carry."]}, "run_times": ["r²SCAN+rVV10 relaxation of a bulk metal in the DFT code (1 atoms): 9 s on 8 vCPUs (AMD EPYC).", "r²SCAN+rVV10 relaxation of a clean slab (64 atoms): 1,197 s on 16 vCPUs (AMD EPYC).", "PBEsol relaxation of a bulk metal in the DFT code (1 atoms): 8 s on 8 vCPUs (AMD EPYC).", "PBEsol relaxation of a clean slab, 2 runs (64 atoms): 31 to 162 s each on 16 vCPUs (AMD EPYC).", "search for sites and paths on the learned potential PET-OMat-S v1.0.0 (65 atoms): 108 s on 8 vCPUs (Intel Xeon).", "PBEsol single points that steer the search in the DFT code, 2 runs (65 atoms): 14 to 15 s each on one H100.", "search for sites and paths on the learned potential PET-MAD-S v1.6.0, corrected to the DFT points so far, 2 runs (65 atoms): 104 to 212 s each on 8 vCPUs (AMD EPYC, Intel Xeon).", "PBEsol points that settle a minimum, and its search for lower states, in the DFT code, 2 runs (65 atoms): 31 to 33 s each on one H100.", "PBEsol points that settle a saddle, and its search for lower states, in the DFT code (65 atoms): 67 s on one H100.", "PBEsol single point of a clean slab, with the search for lower states, in the DFT code (64 atoms): 168 s on 16 vCPUs (AMD EPYC).", "PBEsol states of a free atom in the DFT code (1 atoms): 22 s on 8 vCPUs (AMD EPYC).", "PBEsol single points for the adatom's vibrations in the DFT code, 2 runs (65 atoms): 19 to 20 s each on one H100.", "r²SCAN+rVV10 single point of a clean slab, with the search for lower states, in the DFT code (64 atoms): 282 s on 16 vCPUs (AMD EPYC).", "r²SCAN+rVV10 states of a free atom in the DFT code (1 atoms): 68 s on 8 vCPUs (AMD EPYC).", "r²SCAN+rVV10 points that settle a minimum, and its search for lower states, in the DFT code, 2 runs (65 atoms): 47 to 50 s each on one H100.", "r²SCAN+rVV10 points that settle a saddle, and its search for lower states, in the DFT code (65 atoms): 71 s on one H100.", "RPBE relaxation of a bulk metal in the DFT code (1 atoms): 8 s on 8 vCPUs (AMD EPYC).", "RPBE relaxation of a clean slab, 2 runs (64 atoms): 42 to 255 s each on 16 vCPUs (AMD EPYC).", "RPBE single point of a clean slab, with the search for lower states, in the DFT code (64 atoms): 211 s on 16 vCPUs (AMD EPYC).", "RPBE states of a free atom in the DFT code (1 atoms): 31 s on 8 vCPUs (AMD EPYC).", "RPBE points that settle a minimum, and its search for lower states, in the DFT code, 2 runs (65 atoms): 27 to 69 s each on one H100.", "RPBE points that settle a saddle, and its search for lower states, in the DFT code (65 atoms): 40 s on one H100."]}